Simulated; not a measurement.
{"formula": "C14H18CoN12O8", "space_group": "P-1", "property": "magnetic ground state among collinear orders", "method": {"name": "r²SCAN+rVV10", "program": "dft", "known_error": "On insulators without a U in our tests, it told rightly whether a magnet has a net moment or is an antiferromagnet in 124 of 135, missed measured ordered moments by 0.4 μB on average, and gave an order to 9 of 22 that really have none. Its competing phases and elements may have used any of our builds. Put on one zero, their energies agreed within 0.13 meV per atom in nine of ten, but about one magnetic run in fifty ended in another state."}, "notes": ["The moments are spins alone, and a site's is that within a sphere whose radius is about 0.4 of its atom's shortest bond.", "A label such as O3 counts that element's sites, in the structure's order.", "Without a U, the gap in r²SCAN+rVV10 of a compound with moments on an open d shell can be several times too narrow."], "caution": "Some of these results are doubtful; see the notes after them.", "structure": {"cell": {"a": 7.023, "b": 8.617, "c": 9.116, "alpha": 71.99, "beta": 81.67, "gamma": 88.61}, "sites": [["Co", "1a", 0, 0, 0], ["C", "2i", 0.0375, 0.8809, 0.3424], ["C", "2i", 0.0891, 0.7807, 0.4812], ["C", "2i", 0.1625, 0.6998, 0.2191], ["C", "2i", 0.209, 0.5982, 0.3607], ["C", "2i", 0.2947, 0.4403, 0.3732], ["C", "2i", 0.3247, 0.8606, 0.8216], ["C", "2i", 0.4622, 0.1159, 0.2464], ["O", "2i", 0.1118, 0.1956, 0.0468], ["O", "2i", 0.23, 0.7429, 0.8127], ["O", "2i", 0.2634, 0.9692, 0.881], ["O", "2i", 0.3026, 0.4136, 0.8086], ["N", "2i", 0.0753, 0.8406, 0.211], ["N", "2i", 0.1735, 0.6389, 0.4917], ["N", "2i", 0.3197, 0.3731, 0.2587], ["N", "2i", 0.3532, 0.3421, 0.505], ["N", "2i", 0.395, 0.2322, 0.3264], ["N", "2i", 0.4175, 0.2107, 0.4734], ["H", "2i", 0.0369, 0.006, 0.6657], ["H", "2i", 0.0028, 0.2437, 0.0975], ["H", "2i", 0.0603, 0.8122, 0.5884], ["H", "2i", 0.1808, 0.2828, 0.9559], ["H", "2i", 0.1946, 0.6663, 0.113], ["H", "2i", 0.28, 0.5286, 0.795], ["H", "2i", 0.3068, 0.3995, 0.7062], ["H", "2i", 0.3747, 0.1281, 0.1541], ["H", "2i", 0.4429, -0.0058, 0.3306]], "relaxed_in": "r²SCAN+rVV10", "starting_structure": "a measured one from the Crystallography Open Database"}, "values": {"magnetic_order": "ferromagnetic", "kind_of_order_is_decided_in_this_method": false, "net_moment_μB_per_formula_unit": 3.0, "magnetisation_T": 0.067, "site_moments_μB": {"Co": 2.61, "O3": 0.03, "N1": 0.03}}, "ground_state": {"method": "r²SCAN+rVV10", "program": "dft", "energy_above_hull_meV_per_atom": 236}, "notes_on_the_results": {"notes": ["Its volume ends 7% smaller than in the measured structure from which it began. The calculation leaves out thermal and zero-point expansion.", "The magnetic order is undecided, since the lowest states are too close to rank with confidence. One of them has opposed spins and no net moment, and the values are for another. The spins lie 7.0 Å or more apart and hardly couple, so they would be paramagnetic at all but the lowest temperatures.", "This is the lowest state found from nine collinear starts. With the full k-points, and relaxed only where that promised a gain, the best other state, in which the share of Co–Co pairs that are opposed is none at 7.02 Å, all at 8.62 Å and all at 9.12 Å, lies within 0.1 meV per Co of it.", "Other spin states of Co were relaxed from the one that is given, of a net 3 μB per Co, with any net moment held. They kept its symmetry, so another distortion could lower them. The state of 1 μB lies 100 meV per Co higher. Holding a net 5 μB per Co in place of 3 costs 2.3 eV with no atom moved, so that wasn't relaxed."]}}